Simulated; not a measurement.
{"series": "Capture at the (-1/-2) level of Zn on a group-IV site, in several hosts", "what_changes": "the host", "about": "These values are gathered from the members' own records, and the series may have further members that aren't given here. A pair of members is compared in the methods that have both. The methods disagree on it if two put it in opposite orders, each by more than any stated margin, and it's otherwise too close to tell if one is within that margin. Signs are counted likewise. A percentage is null where the mean size is within the margin. Agreement between methods doesn't show that they're right.", "quantities": [{"quantity": "the level above the valence band, in eV", "methods_and_checks": ["DFT, in supercells of 120 to 224 sites, with the screened hybrid HSE06, r²SCAN with 1/ε∞ of exact exchange (DD-r²SCAN), the middle-range hybrid HISS and plain r²SCAN. Each has its own band edges and its own curves, along the line between the two charges' minima. A small v is a vacancy. HSE06's levels passed their lab check, missing 55 measured ones, mostly in Si, Ge and GaN, by 0.13 eV on average (10% of the gap), while HISS's and r²SCAN's failed it. HSE06's differences within a host missed by 0.14 eV, nearly their own mean size, its only three in oxides were about 0.4 eV too shallow, and no gate oxide or silicon nitride was checked."], "members": [{"member": "Zn_Si in SiGe, ordered as zinc blende (the real alloy is random)", "HSE06": 0.39, "HISS": 0.52}, {"member": "Zn_Si in silicon", "note": "Its own record has further notes.", "HSE06": 0.64, "DD-r²SCAN": 0.63, "HISS": 0.83, "r²SCAN": 0.46}, {"member": "Zn_Si in 3C-SiC", "HSE06": 1.33, "DD-r²SCAN": 1.5, "HISS": 1.61, "r²SCAN": 1.05}, {"member": "Zn_Si in 4H-SiC", "note": "It lies on the hexagonal site of Si.", "HSE06": 1.25, "DD-r²SCAN": 1.42, "HISS": 1.52, "r²SCAN": 0.98}, {"member": "Zn_C in diamond", "HSE06": 3.0, "DD-r²SCAN": 3.15, "HISS": 3.32, "r²SCAN": 2.59}]}, {"quantity": "the mean of the two charges' relaxation energies, in eV", "methods_and_checks": ["DFT, in supercells of 120 to 224 sites, with the screened hybrid HSE06, r²SCAN with 1/ε∞ of exact exchange (DD-r²SCAN), the middle-range hybrid HISS and plain r²SCAN. Each has its own band edges and its own curves, along the line between the two charges' minima. A small v is a vacancy. These missed their lab check: 20 in HSE06, mostly in GaN, were too large by 0.17 eV on average (53% of their mean), as an offset and not a factor, though changes within a host were good to 28%."], "members": [{"member": "Zn_Si in SiGe, ordered as zinc blende (the real alloy is random)", "note": "HSE06's and DD-r²SCAN's rest on an extended curve.", "HISS": 0.17}, {"member": "Zn_Si in silicon", "note": "Its own record has further notes. r²SCAN's rests on an extended curve.", "HISS": 0.2, "r²SCAN": 0.06}, {"member": "Zn_Si in 3C-SiC", "note": "r²SCAN's rests on an extended curve.", "HSE06": 0.37, "DD-r²SCAN": 0.4, "HISS": 0.49, "r²SCAN": 0.31}, {"member": "Zn_Si in 4H-SiC", "note": "It lies on the hexagonal site of Si.", "HSE06": 0.37, "DD-r²SCAN": 0.39, "HISS": 0.49, "r²SCAN": 0.27}, {"member": "Zn_C in diamond", "DD-r²SCAN": 0.16, "HISS": 0.17}]}, {"quantity": "the classical barrier to capturing an electron, in eV, where the level is in the gap and the curves give one under 2.5", "methods_and_checks": ["DFT, in supercells of 120 to 224 sites, with the screened hybrid HSE06, r²SCAN with 1/ε∞ of exact exchange (DD-r²SCAN), the middle-range hybrid HISS and plain r²SCAN. Each has its own band edges and its own curves, along the line between the two charges' minima. A small v is a vacancy. These missed their lab check: half of 16 in HSE06 were 0.12 to 2.3 eV where the measured activation energy is under 0.09, so a high one doesn't show that the real capture is slow."], "members": [{"member": "Zn_Si in SiGe, ordered as zinc blende (the real alloy is random)"}, {"member": "Zn_Si in silicon", "note": "Its own record has further notes."}, {"member": "Zn_Si in 3C-SiC"}, {"member": "Zn_Si in 4H-SiC", "note": "It lies on the hexagonal site of Si."}, {"member": "Zn_C in diamond", "note": "HSE06's is over 2.5."}]}, {"quantity": "the classical barrier to capturing a hole, in eV, where the level is in the gap and the curves give one under 2.5"}]}